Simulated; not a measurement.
{"material": "amorphous SiO₂/largely crystalline HfO₂ with an oxide layer of 50% Lu and 50% Nb", "family": "dipole layers between amorphous silica and largely crystalline hafnia", "design": {"dopant": "Nb", "codopant": "Lu", "share": 50}, "added_cations_1e14_per_cm2": {"Lu": 3.63, "Nb": 3.63}, "method": "Learned potentials made this structure. NEP89 quenched the two films, and PET-MAD relaxed them, and then, with every mass set to 25 u, melted the middle of the stack at 5000 K, held it at 3200 K for 4.5 ps, cooled it to 1400 K in 9 ps and then to 100 K, and relaxed it. r²SCAN at 500 eV (PAW, Γ point, dipole correction) then relaxed it for up to 12 steps, towards 0.12 eV/Å. Atoms tagged 0 stayed where the potentials put them, and those tagged 2 moved as one body. The undoped stacks' and crystalline oxides' values were calculated beforehand in the DFT code, with the same PAW files. A threshold shift is the vacuum step of a blank, which is the same stack with a layer of HfO₂, less this stack's.", "check_against_measurements": "This method missed its check: for six elements, differences between mean shifts were 0.32 V off, where 0.25 was allowed and predicting no change gives 0.44. That supports a large change's direction, and not its size. The other quantities are unchecked. No measured shift was compared for Lu. No measured shift was compared for Nb.", "limits": "There is no silicon channel, gate metal or fixed charge, and the layer was put at the interface by hand. The potentials have no explicit long-range electrostatics. PET-MAD's energies favour large dipoles more than r²SCAN's do, so it probably exaggerates differences between layers. The slab's free faces can set its gap. The melt's height is fixed by an assumed volume for each oxide, which the added thickness mostly repeats.", "note": "This is one small glass. Its step scatters from glass to glass by 0.6 to 1.2 V, depending on the layer, so only the mean of many is a prediction. A state's shares are as the DFT code divides it among the atoms, and another division would give other shares.", "zero_of_the_shifts": "The blank only adds HfO₂ to HfO₂, which should shift nothing, yet its vacuum step lies 0.26 ± 0.05 V from that of the stack with no layer, for an unknown cause. So the zero of these shifts is unsure by about that much, and those from the blank were mostly more negative than the measured ones.", "threshold_shift_of_all_cells_V": {"mean": 0.104, "standard_error": 0.074, "cells": 128, "mean_from_the_stack_with_no_layer": 0.369}, "r2SCAN": {"vacuum_step_hafnia_less_silica_eV": -0.864, "slab_gap_eV": 2.756, "highest_filled_state_shares": {"O": 0.95, "Si": 0.0, "Hf": 0.05, "Lu": 0.0, "Nb": 0.0}, "lowest_empty_state_shares": {"O": 0.32, "Si": 0.0, "Hf": 0.04, "Lu": 0.01, "Nb": 0.64}, "threshold_shift_V": -0.19, "largest_force_left_eV_per_angstrom": 0.249, "dopants": {"Lu": {"effective_coordination_number": 5.05, "oxygen_bond_angstrom": 2.17, "share_of_its_oxygens_on_Si": 0.57, "share_of_its_oxygens_on_Hf": 0.43}, "Nb": {"effective_coordination_number": 5.46, "oxygen_bond_angstrom": 1.973, "share_of_its_oxygens_on_Si": 0.24, "share_of_its_oxygens_on_Hf": 0.71}}, "Si_O_Si_bridges": 41, "oxygens_on_one_Si": 14, "O_O_bonds": 0}, "structure_from_the_learned_potentials": {"cell_angstrom": [10.5, 10.5, 30.0], "elements": "O Si O O O Si Si Si Si O O Si O O Si O O Si O O O Si O O O O O Si Si Si O O O O O Si O Si O Si O O O Si Si O O O Si Si O O Si O Si O O O O O O Si O O Si O O O O O O Si Hf O O Hf O Hf O Hf O O Hf O Hf O O O O O Hf Hf Hf O O Hf O O O Hf O Hf O Hf O O O O Hf Hf Hf Hf O Hf O O O Hf O O O O O Hf O Hf O O O O Hf O O O O Hf O O O O O Hf O O Lu O O O Nb O O O Nb O O O Nb O O O O O Lu O O Nb Lu Lu", "tags": "000101101000011110101101111000110100010111000001100111101000011001010111222211211122221111112221221122221111221112222112212122111112211121222211111111111111111111111111", "positions_angstrom": [[9.705, 2.914, 5.548], [5.353, 4.503, 6.959], [2.316, 9.972, 6.073], [6.187, 3.543, 10.896], [0.91, 6.389, 7.889], [3.988, 5.937, 13.848], [6.452, 9.889, 11.229], [0.956, 6.766, 6.29], [0.156, 8.115, 10.882], [6.154, 0.969, 8.155], [7.594, 1.298, 5.986], [10.492, 2.656, 8.699], [0.578, 3.699, 7.603], [7.407, 8.828, 10.447], [3.24, 1.688, 10.963], [1.451, 7.369, 10.232], [4.422, 1.776, 12.102], [9.18, 1.547, 6.325], [5.178, 9.969, 10.259], [6.654, 5.392, 6.58], [2.34, 8.829, 16.679], [10.332, 8.983, 14.02], [1.204, 1.643, 9.077], [2.465, 0.253, 10.634], [4.242, 7.037, 12.663], [3.029, 3.899, 16.621], [0.665, 4.895, 12.114], [7.882, 5.614, 7.585], [3.874, 9.891, 6.61], [2.011, 6.292, 9.075], [0.147, 8.085, 12.558], [6.674, 6.196, 10.365], [5.508, 2.968, 6.442], [0.163, 9.706, 10.521], [10.183, 0.298, 5.975], [0.75, 9.684, 6.538], [4.953, 0.424, 5.907], [7.796, 7.336, 9.885], [9.308, 1.839, 7.924], [9.901, 4.178, 15.709], [6.88, 0.945, 11.509], [3.32, 1.98, 14.987], [0.666, 5.363, 5.466], [6.073, 1.426, 6.589], [3.725, 6.947, 6.772], [9.153, 5.271, 6.741], [5.13, 4.514, 8.58], [2.082, 4.871, 9.813], [1.161, 4.025, 10.886], [10.303, 4.247, 6.282], [4.221, 5.457, 6.315], [10.314, 3.457, 10.096], [1.21, 0.05, 9.552], [3.486, 9.52, 13.585], [6.343, 4.662, 9.734], [3.804, 10.355, 8.174], [6.482, 2.794, 13.437], [2.442, 7.147, 5.836], [4.506, 8.368, 6.535], [0.769, 9.697, 8.172], [0.193, 8.203, 6.073], [4.648, 8.498, 13.324], [5.986, 9.249, 12.658], [7.91, 7.113, 8.236], [4.909, 0.551, 9.124], [8.738, 9.003, 14.157], [7.689, 4.542, 8.806], [4.19, 1.908, 9.645], [3.37, 6.848, 8.368], [2.143, 2.807, 11.36], [9.326, 7.23, 10.479], [5.994, 2.3, 12.004], [0.943, 6.541, 24.095], [0.934, 2.538, 22.527], [0.942, 5.064, 22.711], [4.441, 1.287, 24.107], [10.052, 1.152, 20.573], [5.133, 6.837, 16.36], [2.692, 5.39, 24.527], [0.88, 2.581, 20.469], [2.8, 3.752, 20.848], [9.893, 6.582, 20.178], [6.19, 3.95, 23.001], [6.192, 0.138, 24.534], [0.939, 1.284, 24.107], [7.938, 10.317, 22.713], [3.456, 6.388, 17.443], [4.744, 1.006, 18.898], [1.121, 6.728, 18.162], [5.108, 0.174, 16.537], [6.24, 4.575, 18.92], [4.323, 2.412, 20.432], [7.941, 6.54, 24.098], [4.437, 7.787, 22.52], [0.941, 10.319, 22.706], [9.551, 4.864, 19.135], [2.689, 2.58, 24.482], [7.936, 2.54, 22.522], [6.345, 8.389, 16.957], [2.751, 10.238, 18.834], [6.193, 7.83, 24.475], [7.94, 1.288, 24.105], [4.442, 10.315, 22.718], [2.691, 3.948, 23.006], [9.831, 3.87, 20.872], [9.755, 4.87, 17.151], [4.457, 8.983, 18.778], [3.103, 4.623, 13.548], [6.19, 9.202, 23.003], [9.69, 9.204, 22.991], [4.248, 2.092, 17.055], [2.782, 5.115, 18.975], [9.8, 1.344, 17.885], [4.441, 6.534, 24.102], [2.684, 7.833, 24.472], [9.683, 2.584, 24.483], [7.936, 7.79, 22.512], [0.942, 7.837, 20.286], [7.979, 8.924, 18.87], [9.692, 5.395, 24.525], [4.44, 5.064, 22.712], [8.004, 3.47, 18.654], [9.691, 7.835, 24.462], [4.363, 7.71, 20.411], [4.437, 2.536, 22.522], [2.689, 9.201, 22.997], [2.516, 6.52, 20.373], [1.052, 4.022, 18.964], [4.879, 5.984, 19.574], [6.183, 8.528, 20.858], [8.022, 7.661, 20.392], [9.692, 0.14, 24.523], [6.191, 5.388, 24.526], [9.648, 8.962, 20.889], [2.555, 0.932, 17.272], [9.436, 10.385, 19.295], [2.686, 0.138, 24.526], [7.64, 5.873, 19.544], [7.94, 5.067, 22.71], [0.943, 7.789, 22.509], [6.188, 2.581, 24.476], [9.689, 3.952, 23.006], [5.938, 3.587, 20.735], [7.358, 0.801, 18.974], [6.963, 9.534, 15.039], [6.158, 2.718, 16.74], [0.517, 3.012, 15.172], [2.491, 1.263, 20.131], [2.306, 3.579, 14.992], [5.419, 8.12, 14.716], [4.269, 3.549, 18.686], [8.668, 2.97, 15.892], [6.138, 10.028, 18.042], [3.242, 6.781, 15.042], [1.016, 5.336, 15.348], [0.405, 7.789, 15.04], [1.759, 7.098, 16.451], [2.725, 9.021, 20.785], [0.82, 9.455, 18.971], [8.977, 4.98, 14.567], [6.288, 5.398, 17.013], [7.598, 0.241, 16.616], [2.491, 10.432, 15.171], [5.358, 5.508, 14.611], [0.651, 10.311, 14.237], [8.122, 1.946, 17.413], [10.483, 6.079, 13.608], [6.884, 4.024, 15.078]]}, "structure_after_r2SCAN": {"cell_angstrom": [10.5, 10.5, 30.0], "elements": "O Si O O O Si Si Si Si O O Si O O Si O O Si O O O Si O O O O O Si Si Si O O O O O Si O Si O Si O O O Si Si O O O Si Si O O Si O Si O O O O O O Si O O Si O O O O O O Si Hf O O Hf O Hf O Hf O O Hf O Hf O O O O O Hf Hf Hf O O Hf O O O Hf O Hf O Hf O O O O Hf Hf Hf Hf O Hf O O O Hf O O O O O Hf O Hf O O O O Hf O O O O Hf O O O O O Hf O O Lu O O O Nb O O O Nb O O O Nb O O O O O Lu O O Nb Lu Lu", "tags": "000101101000011110101101111000110100010111000001100111101000011001010111222211211122221111112221221122221111221112222112212122111112211121222211111111111111111111111111", "positions_angstrom": [[9.705, 2.914, 5.548], [5.353, 4.503, 6.959], [2.316, 9.972, 6.073], [6.188, 3.534, 10.895], [0.91, 6.389, 7.889], [4.318, 5.767, 13.674], [6.483, 9.877, 11.157], [0.956, 6.766, 6.29], [0.193, 8.081, 10.876], [6.154, 0.969, 8.155], [7.594, 1.298, 5.986], [10.492, 2.656, 8.699], [0.578, 3.699, 7.603], [7.438, 8.835, 10.369], [3.254, 1.657, 10.936], [1.484, 7.363, 10.212], [4.449, 1.703, 12.056], [9.18, 1.547, 6.325], [5.176, 9.948, 10.237], [6.654, 5.392, 6.58], [2.698, 8.564, 16.519], [10.456, 8.806, 13.975], [1.204, 1.643, 9.077], [2.475, 0.231, 10.608], [4.436, 6.896, 12.495], [3.387, 3.682, 16.423], [0.796, 4.885, 12.089], [7.882, 5.614, 7.585], [3.874, 9.891, 6.61], [2.011, 6.292, 9.075], [0.311, 7.965, 12.525], [6.702, 6.185, 10.373], [5.508, 2.968, 6.442], [0.17, 9.677, 10.528], [10.183, 0.298, 5.975], [0.75, 9.684, 6.538], [4.953, 0.424, 5.907], [7.821, 7.322, 9.879], [9.308, 1.839, 7.924], [10.003, 3.562, 15.442], [6.913, 0.932, 11.418], [3.542, 1.738, 14.829], [0.666, 5.363, 5.466], [6.073, 1.426, 6.589], [3.725, 6.947, 6.772], [9.153, 5.271, 6.741], [5.13, 4.514, 8.58], [2.109, 4.849, 9.766], [1.214, 4.003, 10.851], [10.303, 4.247, 6.282], [4.221, 5.457, 6.315], [10.336, 3.461, 10.097], [1.202, 0.042, 9.553], [3.465, 9.312, 13.378], [6.345, 4.659, 9.735], [3.804, 10.355, 8.174], [6.496, 2.664, 13.414], [2.442, 7.147, 5.836], [4.506, 8.368, 6.535], [0.769, 9.697, 8.172], [0.193, 8.203, 6.073], [4.708, 8.372, 13.189], [6.041, 9.213, 12.581], [7.91, 7.113, 8.236], [4.909, 0.551, 9.124], [8.868, 8.698, 14.031], [7.689, 4.542, 8.806], [4.19, 1.911, 9.62], [3.37, 6.848, 8.368], [2.169, 2.775, 11.346], [9.343, 7.216, 10.49], [6.008, 2.254, 11.96], [1.323, 6.013, 23.798], [1.315, 2.01, 22.23], [1.323, 4.536, 22.414], [4.821, 0.759, 23.811], [10.452, 0.664, 20.312], [5.352, 6.667, 16.217], [3.073, 4.862, 24.23], [1.294, 2.085, 20.173], [3.173, 3.237, 20.578], [10.234, 6.081, 20.032], [6.57, 3.422, 22.704], [6.573, -0.39, 24.237], [1.319, 0.756, 23.81], [8.319, 9.789, 22.416], [3.658, 6.115, 17.309], [5.151, 0.427, 18.682], [1.218, 6.433, 17.911], [5.488, -0.091, 16.241], [6.595, 4.047, 18.59], [4.692, 1.873, 20.17], [8.321, 6.012, 23.801], [4.818, 7.259, 22.223], [1.321, 9.791, 22.409], [9.954, 4.42, 18.908], [3.07, 2.052, 24.185], [8.316, 2.012, 22.225], [6.768, 8.094, 16.634], [3.161, 9.718, 18.527], [6.574, 7.302, 24.178], [8.32, 0.76, 23.809], [4.822, 9.787, 22.422], [3.071, 3.42, 22.709], [10.227, 3.365, 20.574], [10.094, 4.225, 16.884], [4.88, 8.404, 18.399], [3.521, 4.389, 13.378], [6.571, 8.674, 22.706], [10.07, 8.676, 22.695], [4.589, 1.686, 16.76], [3.206, 4.58, 18.688], [10.212, 0.922, 17.617], [4.822, 6.006, 23.806], [3.065, 7.305, 24.176], [10.063, 2.056, 24.187], [8.317, 7.262, 22.216], [1.296, 7.346, 19.984], [8.308, 8.507, 18.613], [10.072, 4.867, 24.228], [4.82, 4.536, 22.415], [8.424, 3.019, 18.509], [10.071, 7.307, 24.166], [4.727, 7.181, 20.101], [4.818, 2.008, 22.225], [3.07, 8.673, 22.701], [2.853, 6.03, 20.039], [1.441, 3.572, 18.689], [5.218, 5.418, 19.32], [6.535, 8.026, 20.564], [8.377, 7.17, 20.103], [10.072, -0.388, 24.226], [6.571, 4.86, 24.229], [10.002, 8.477, 20.582], [2.901, 0.62, 17.122], [9.851, 9.916, 19.04], [3.066, -0.39, 24.229], [8.003, 5.426, 19.169], [8.32, 4.539, 22.413], [1.323, 7.261, 22.212], [6.568, 2.053, 24.18], [10.069, 3.424, 22.71], [6.3, 3.08, 20.418], [7.784, 0.404, 18.779], [7.07, 9.377, 14.8], [6.516, 2.514, 16.79], [0.814, 2.797, 14.811], [2.881, 0.749, 19.862], [2.617, 3.425, 14.797], [5.454, 8.044, 14.598], [4.584, 3.0, 18.441], [8.844, 2.395, 15.516], [6.576, 9.638, 17.833], [3.562, 6.525, 14.908], [1.451, 5.21, 15.133], [0.598, 7.648, 15.0], [2.018, 6.804, 16.286], [3.129, 8.513, 20.452], [1.204, 9.032, 18.722], [9.164, 4.598, 14.456], [6.483, 5.154, 16.795], [7.924, -0.107, 16.439], [2.584, 10.218, 15.042], [5.738, 5.438, 14.39], [0.687, 10.18, 14.216], [8.533, 1.553, 17.264], [10.59, 5.937, 13.643], [7.086, 3.834, 15.034]]}, "run_times": ["melt and quench of 2 cells with the learned potential PET-MAD, 64 runs (168 atoms): 2,389 to 7,216 s each on 4 vCPUs (AMD EPYC, Intel Xeon).", "r²SCAN relaxation, 128 runs (168 atoms): 129 to 948 s each on 16 vCPUs (AMD EPYC, Intel Xeon).", "HSE06 single point, 4 runs (168 atoms): 418 to 875 s each on 16 vCPUs (AMD EPYC, Intel Xeon)."]}